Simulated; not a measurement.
{"subject": "Diffusion of one Bi adatom at a B step (with a triangular microfacet) of Ir(111)", "series": ["Adatoms at a B step (with a triangular microfacet) of Ir(111), in which the adatom changes", "Bi adatoms at a B step (with a triangular microfacet) of metals' close-packed faces, in which the substrate's metal changes"], "substrate": "The cell has Ir₉₆ and one adatom, in 10.84 × 12.72 Å at 90°, and is 24.9 Å high. It was cut from the fcc crystal (a = 3.834 Å in r²SCAN+rVV10), with close-packed rows along x, and its lowest 48 atoms are held. The slab is the vicinal (3 3 2) face, whose straight steps have no kinks and lie only five or six rows apart. The clean slab was relaxed in each semilocal method, also from one random shake, which found nothing lower by over 0.02 eV. No other reconstruction was tried, whatever the real face does.", "method": {"r²SCAN+rVV10": "Plane-wave PAW in the DFT code, with a cutoff of 570 eV (the middle of a smooth one), 3 × 3 k-points centred on Γ, Gaussian smearing of 0.15 eV extrapolated to zero, and a dipole correction. Sites and saddles were run without spin, unless a test of each found a lower magnetic state. Each site and saddle is converged to 0.03 eV/Å on DFT's own forces, and each saddle's DFT curvature along its path is negative or nearly zero, unless a doubt says otherwise. Forces had an SCF tolerance of 1e-6 eV an atom, which is looser than the default. Each energy had the default, and the program's search for lower electronic states.", "PBEsol": "Converged in the same way at its own lattice constant (-0.1%), with a cutoff of 420 eV. Its points began at r²SCAN+rVV10's, and it had no search of its own for other sites or paths.", "RPBE": "Converged in the same way at its own lattice constant (+1.4%), with a cutoff of 420 eV. Its points began at r²SCAN+rVV10's, and it had no search of its own for other sites or paths.", "search": "The learned potential PET-MAD-S v1.6.0, corrected to this case's 37 r²SCAN+rVV10 points, proposed the structures. From 19 unlike places it found 9 sites and traced 10 paths between sites, and 3 exchanges with one surface atom, of which DFT followed the lowest if it came within about 0.6 eV of the hops. Every energy here is DFT's, but which sites a saddle joins, and the stability of each point in other directions, rest on that corrected potential. An exchange that DFT didn't follow can still end far below the adatom's lowest site.", "left_out": "The energies have no zero-point or thermal part, and no spin–orbit coupling. The cell is neutral, and the surface has no defects but those named."}, "known_errors": ["Against 5 measured barriers along steps, r²SCAN+rVV10's median error is 35% (0.27 eV), and against 10 measured Ehrlich–Schwoebel barriers it is 0.15 eV (120% of their mean size), with 0.68 eV the worst. PBEsol's are 39% and 136%, and RPBE's 30% and 98%. Always guessing the median measured value would err by 18% and 0.05 eV (44%), so both miss our marks. It was noticed afterwards that one measured descent probably counts from a trap at the step's brink. Counted so, r²SCAN+rVV10's median error falls to 0.10 eV (85%), which still misses. Real steps have kinks, at which descent can be easier. On flat faces, mostly of metals, r²SCAN+rVV10's barriers have a median error of 26% against 87 measurements, which misses our mark of 20%.", "Against 26 measured adsorption energies of metal atoms, nearly all on metals, r²SCAN+rVV10's median error is 26% (0.53 eV; always guessing the measured median gives 15%), and it binds too strongly in 21. That misses our mark of 10%.", "A harder search from other starts, begun on another potential, was made for 7 random cases of this sort (1 slower one had not ended, and may do worse). It changed none of 27 barriers by over 0.03 eV, and 1 more had a value in only one of the searches. Rearranged structures are only met by chance, and it met one over 0.1 eV below the usual search's lowest in none of those cases.", "In 4 random cases at steps, one more layer with a finer k-mesh and more vacuum changed barriers by a mean of 0.02 eV (4% of their mean size) and at most 0.05 eV, and adsorption energies by a mean of 0.01 eV (1% or less of their mean size) and at most 0.01 eV. It changed one case's Ehrlich–Schwoebel barriers by more, from +0.09 to -0.06 eV by a hop, and from -0.07 to -0.16 by exchange. Wider terraces weren't tried. "], "meanings": "An adsorption energy is from the clean slab and the free atom, and is negative where the atom binds. The terrace's hop runs along the step, between the first and second rows behind the edge's own. A barrier for descending counts from the lowest site at the brink, or from the terrace's if the brink has none. An Ehrlich–Schwoebel barrier is the descent's saddle less that of the terrace's hop. In an exchange the adatom takes the place of an atom of the edge, and pushes it out to the step's foot. Exchange on the terrace and along the foot isn't covered, though on some (100) faces it is the terrace's easier move.", "doubts": ["Some of these results are doubtful; see the notes after them."], "energies_eV": {"barrier for hopping on the terrace": {"r²SCAN+rVV10": 0.27, "PBEsol": 0.245, "RPBE": 0.236}, "barrier for hopping along the step's foot": {"r²SCAN+rVV10": 0.622, "PBEsol": 0.63, "RPBE": 0.533}, "barrier for descending by a hop": {"r²SCAN+rVV10": 0.606, "PBEsol": 0.612, "RPBE": 0.541}, "Ehrlich–Schwoebel barrier, by a hop": {"r²SCAN+rVV10": 0.191, "PBEsol": 0.186, "RPBE": 0.129}, "energy at the step's foot, from the terrace": {"r²SCAN+rVV10": -0.628, "PBEsol": -0.678, "RPBE": -0.457}, "adsorption energy at the step's foot": {"r²SCAN+rVV10": -5.033, "PBEsol": -5.319, "RPBE": -4.138}}, "agreement_between_methods": ["The barrier for hopping along the step's foot spans 0.097 eV among these 3 methods, or 16% of their mean size.", "The adsorption energy at the step's foot spans 1.181 eV among these 3 methods, or 24% of their mean size.", "They agree on the sign of each energy that more than one of them gives."], "rates_per_second": {"about": "At 25, 100, 250 and 400 °C, for crossing one copy of that saddle from the site that its barrier counts from, by transition-state theory with no tunnelling or recrossing. Every method takes r²SCAN+rVV10's prefactors, which treat the adatom alone, on a held slab, as a quantum harmonic oscillator. The prefactors haven't been checked against measurements, and an error of 0.1 eV in a barrier changes a rate 49-fold at 25 °C and 5.6-fold at 400 °C.", "hopping on the terrace": {"prefactor": "1.5e12, 1.5e12, 1.5e12, 1.5e12 (from vibrations of 1.8, 1.9 and 4.3 THz at the site, and 2.4 and 4.3 THz across the saddle)", "r²SCAN+rVV10": "4.1e7, 3.4e8, 3.7e9, 1.4e10", "PBEsol": "1.1e8, 7.3e8, 6.5e9, 2.2e10", "RPBE": "1.5e8, 9.7e8, 8.0e9, 2.6e10", "fastest_over_slowest": "3.8, 2.9, 2.1, 1.8"}, "hopping along the step's foot": {"prefactor": "1.1e12, 1.1e12, 1.1e12, 1.1e12 (from vibrations of 1.5, 2.3 and 3.3 THz at the site, and 3.2 and 3.4 THz across the saddle)", "r²SCAN+rVV10": "3.3e1, 4.3e3, 1.1e6, 2.4e7", "PBEsol": "2.4e1, 3.3e3, 9.2e5, 2.1e7", "RPBE": "1.0e3, 6.8e4, 7.9e6, 1.1e8", "fastest_over_slowest": "44, 20, 8.6, 5.3"}, "descending by a hop": {"prefactor": "1.5e12, 1.5e12, 1.5e12, 1.5e12 (from vibrations of 1.9, 1.9 and 4.3 THz at the site, and 2.3 and 4.2 THz across the saddle)", "r²SCAN+rVV10": "8.7e1, 1.0e4, 2.2e6, 4.4e7", "PBEsol": "6.9e1, 8.3e3, 1.9e6, 4.0e7", "RPBE": "1.1e3, 7.5e4, 9.4e6, 1.4e8", "fastest_over_slowest": "16, 9.1, 4.8, 3.4"}}, "sites_and_saddles_in_r²SCAN+rVV10": {"terrace site": {"nearest_neighbours_A": "2 Ir at 2.70, 1 Ir at 2.71", "distance_beyond_the_edge's_row_A": -3.82, "height_over_the_edge's_row_A": 2.27, "most_displaced_atom_of_the_slab": "Ir, by 0.09 Å", "adatom's_Bader_charge_e": 0.61, "adatom's_Hirshfeld_moment_muB": 0.0, "change_in_the_work_function_eV": -0.45, "atoms_around_the_adatom_A": "Bi 0.00 0.00 0.00; Ir -1.41 -0.38 -2.28; Ir 1.41 -0.38 -2.28; Ir 0.00 1.98 -1.85; Ir 0.00 -2.69 -2.73; Ir -2.73 1.95 -1.93; Ir 2.73 1.95 -1.93"}, "saddle on the terrace": {"energy_over_the_terrace_site_eV": 0.27, "nearest_neighbours_A": "1 Ir at 2.63, 1 Ir at 2.64", "distance_beyond_the_edge's_row_A": -3.4, "height_over_the_edge's_row_A": 2.28, "most_displaced_atom_of_the_slab": "Ir, by 0.08 Å", "adatom's_Bader_charge_e": 0.6, "adatom's_Hirshfeld_moment_muB": 0.0, "change_in_the_work_function_eV": -0.49, "adatom's_rough_share_of_the_motion_along_the_path": 0.93, "atoms_around_the_adatom_A": "Bi 0.00 0.00 0.00; Ir -0.71 -0.81 -2.40; Ir 0.72 1.59 -1.98; Ir -2.03 1.52 -1.96; Ir 2.06 -0.77 -2.35; Ir -0.67 3.78 -1.65"}, "site at the brink": {"energy_over_the_terrace_site_eV": -0.145, "nearest_neighbours_A": "1 Ir at 2.69, 2 Ir at 2.72", "distance_beyond_the_edge's_row_A": -0.64, "height_over_the_edge's_row_A": 2.24, "most_displaced_atom_of_the_slab": "Ir, by 0.06 Å", "adatom's_Bader_charge_e": 0.52, "adatom's_Hirshfeld_moment_muB": 0.0, "change_in_the_work_function_eV": -0.41, "atoms_around_the_adatom_A": "Bi 0.00 0.00 0.00; Ir 0.00 -1.23 -2.40; Ir -1.40 1.06 -2.07; Ir 1.40 1.06 -2.07; Ir -2.74 -1.21 -2.45; Ir 2.74 -1.21 -2.45"}, "saddle of the descent by a hop": {"energy_over_the_terrace_site_eV": 0.461, "nearest_neighbours_A": "2 Ir at 2.60", "distance_beyond_the_edge's_row_A": 1.19, "height_over_the_edge's_row_A": 1.88, "most_displaced_atom_of_the_slab": "Ir, by 0.13 Å", "adatom's_Bader_charge_e": 0.49, "adatom's_Hirshfeld_moment_muB": 0.0, "change_in_the_work_function_eV": -0.38, "adatom's_rough_share_of_the_motion_along_the_path": 1.0, "atoms_around_the_adatom_A": "Bi 0.00 0.00 0.00; Ir -1.46 -0.81 -1.99; Ir 1.46 -0.81 -1.99; Ir 0.00 -3.07 -2.42; Ir 0.00 0.46 -3.92; Ir -4.08 -0.85 -2.06; Ir 4.08 -0.85 -2.06"}, "site at the step's foot": {"energy_over_the_terrace_site_eV": -0.628, "nearest_neighbours_A": "3 Ir at 2.85, 2 Ir at 2.86", "distance_beyond_the_edge's_row_A": 2.49, "height_over_the_edge's_row_A": 0.25, "most_displaced_atom_of_the_slab": "Ir, by 0.10 Å", "adatom's_Bader_charge_e": 0.58, "adatom's_Hirshfeld_moment_muB": 0.0, "change_in_the_work_function_eV": -0.21, "atoms_around_the_adatom_A": "Bi 0.00 0.00 0.00; Ir 0.00 -1.13 -2.61; Ir 1.38 -2.41 -0.65; Ir -1.38 -2.41 -0.65; Ir 1.38 1.21 -2.19; Ir -1.38 1.21 -2.19; Ir 2.73 -1.09 -2.53; Ir -2.73 -1.09 -2.53; Ir 0.00 3.51 -1.82"}, "saddle along the step's foot": {"energy_over_the_terrace_site_eV": -0.006, "nearest_neighbours_A": "1 Ir at 2.62, 1 Ir at 2.65", "distance_beyond_the_edge's_row_A": 2.55, "height_over_the_edge's_row_A": 0.4, "most_displaced_atom_of_the_slab": "Ir, by 0.07 Å", "adatom's_Bader_charge_e": 0.65, "adatom's_Hirshfeld_moment_muB": 0.0, "change_in_the_work_function_eV": -0.27, "adatom's_rough_share_of_the_motion_along_the_path": 0.98, "atoms_around_the_adatom_A": "Bi 0.00 0.00 0.00; Ir 0.00 -2.50 -0.79; Ir 0.00 1.20 -2.36; Ir -1.37 -1.14 -2.71; Ir 1.37 -1.14 -2.71; Ir 2.73 -2.45 -0.82; Ir -2.73 -2.45 -0.82; Ir 2.73 1.19 -2.39; Ir -2.73 1.19 -2.39"}}, "clean_surface": {"work_function_eV": {"r²SCAN+rVV10": 5.41, "PBEsol": 5.41, "RPBE": 5.15}}, "free_atom": {"moment_muB": {"r²SCAN+rVV10": 3.0, "PBEsol": 3.0, "RPBE": 3.0}}, "notes_on_the_results": {"doubts": ["For the terrace site, saddle on the terrace and clean slab, the program warned in r²SCAN+rVV10 that it couldn't rule out a lower magnetic state."]}, "run_times": ["r²SCAN+rVV10 relaxation of a bulk metal in the DFT code (1 atoms): 12 s on 8 vCPUs (AMD EPYC).", "r²SCAN+rVV10 relaxation of a clean slab (96 atoms): 2,454 s on 16 vCPUs (AMD EPYC).", "search for sites and paths on the learned potential PET-MAD-S v1.6.0 (97 atoms): 557 s on 8 vCPUs (AMD EPYC).", "r²SCAN+rVV10 single points that steer the search in the DFT code, 6 runs (97 atoms): 15 to 43 s each on one H100.", "search for sites and paths on the learned potential PET-MAD-S v1.6.0, corrected to the DFT points so far, 4 runs (97 atoms): 355 to 579 s each on 8 vCPUs (AMD EPYC, Intel Xeon).", "r²SCAN+rVV10 points that settle a minimum, and its search for lower states, in the DFT code, 4 runs (97 atoms): 98 to 144 s each on one H100.", "r²SCAN+rVV10 points that settle a saddle, and its search for lower states, in the DFT code, 3 runs (97 atoms): 103 to 147 s each on one H100.", "r²SCAN+rVV10 single point of a clean slab, with the search for lower states, in the DFT code (96 atoms): 2,422 s on 16 vCPUs (AMD EPYC).", "r²SCAN+rVV10 states of a free atom in the DFT code (1 atoms): 66 s on 8 vCPUs (AMD EPYC).", "r²SCAN+rVV10 single points for the adatom's vibrations in the DFT code, 6 runs (97 atoms): 33 to 43 s each on one H100.", "PBEsol relaxation of a bulk metal in the DFT code (1 atoms): 8 s on 8 vCPUs (AMD EPYC).", "PBEsol relaxation of a clean slab, 2 runs (96 atoms): 67 to 348 s each on 16 vCPUs (AMD EPYC).", "PBEsol single point of a clean slab, with the search for lower states, in the DFT code (96 atoms): 370 s on 16 vCPUs (AMD EPYC).", "PBEsol states of a free atom in the DFT code (1 atoms): 13 s on 8 vCPUs (AMD EPYC).", "PBEsol points that settle a minimum, and its search for lower states, in the DFT code, 3 runs (97 atoms): 30 to 48 s each on one H100.", "PBEsol points that settle a saddle, and its search for lower states, in the DFT code, 3 runs (97 atoms): 39 to 48 s each on one H100.", "RPBE relaxation of a bulk metal in the DFT code (1 atoms): 9 s on 8 vCPUs (AMD EPYC).", "RPBE relaxation of a clean slab, 2 runs (96 atoms): 52 to 372 s each on 16 vCPUs (AMD EPYC).", "RPBE single point of a clean slab, with the search for lower states, in the DFT code (96 atoms): 360 s on 16 vCPUs (AMD EPYC).", "RPBE states of a free atom in the DFT code (1 atoms): 14 s on 8 vCPUs (AMD EPYC).", "RPBE points that settle a minimum, and its search for lower states, in the DFT code, 3 runs (97 atoms): 30 to 59 s each on one H100.", "RPBE points that settle a saddle, and its search for lower states, in the DFT code, 3 runs (97 atoms): 41 to 53 s each on one H100."]}